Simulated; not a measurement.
{"subject": "SiGe with C on 1.56% of the Si sites (3.7×10²⁰ cm⁻³)", "series": ["Dopants on 1.56% of the Si sites of SiGe (3.7×10²⁰ cm⁻³)", "C on Si in SiGe"], "host": {"name": "SiGe", "space_group": "F-43m", "conventional_vectors_ang": {"a": [5.547, 0.0, 0.0], "b": [0.0, 5.547, 0.0], "c": [0.0, 0.0, 5.547]}, "about": "Its lattice was relaxed beforehand in our DFT code, with r²SCAN. It's an ordered model of an alloy whose real crystals are usually disordered.", "conduction_edge_at": "0.83 of the way from Γ to X", "valence_edge_at": "Γ"}, "cell": {"about": "One neutral dopant in a periodic cell with the undoped lattice, so the dopants form an ordered array, all of them substitutional, with no pairs, clusters or compensating defects. It doesn't show whether so much can be dissolved, or how much of it would be active in a real sample. In particular, one neutral dopant can't form a negative DX centre by taking another's electron.", "formula": "Ge64Si63C", "nearest_dopants_apart_ang": 15.7, "vectors_ang": [[0.0, 11.094, 11.094], [11.094, 0.0, 11.094], [11.094, 11.094, 0.0]]}, "structure": {"method": "r²SCAN in VASP 6.6.1 (our patched build), on a k-mesh of 3×3×3, through Γ, with our own optimiser. PBEsol first relaxed 6 starts with no symmetry in a cell of 64 atoms: the dopant on its site, with its neighbours moved out or in, with a bond broken in either of two ways, and shaken. r²SCAN then relaxed the lowest few there, each with the symmetry that it nearly had, and the best once more with no symmetry and a bond stretched. The lowest, and up to three others that might be lower at this concentration, were then relaxed in this cell. A form with less symmetry is taken only if it's lower by about 0.03 eV. In r²SCAN, a dopant whose valence differs from the replaced atom's began with a moment, and unless one is given lost it, or was lower without it. A hybrid's own relaxation, which wasn't run, might trap a carrier that this leaves free.", "site": "Si site, beside 4 Ge", "point_group": "-43m", "keeps_the_site's_symmetry": true, "dopant's_move_ang": 0.0, "bonds_ang": ["Ge 2.113", "Ge 2.113", "Ge 2.113", "Ge 2.113"], "the_replaced_atom's_bonds_ang": ["Ge 2.402", "Ge 2.402", "Ge 2.402", "Ge 2.402"], "atoms_near_the_dopant_ang": ["C 0.000 0.000 0.000", "Ge 1.220 -1.220 1.220", "Ge 1.220 1.220 -1.220", "Ge -1.220 -1.220 -1.220", "Ge -1.220 1.220 1.220", "Si 2.720 2.720 0.009", "Si -2.720 -2.720 0.009", "Si 2.720 0.009 2.720", "Si -0.009 -2.720 2.720", "Si -2.720 0.009 -2.720", "Si -0.009 2.720 -2.720", "Si 0.009 2.720 2.720", "Si -2.720 -0.009 2.720", "Si -2.720 2.720 -0.009", "Si 0.009 -2.720 -2.720", "Si 2.720 -0.009 -2.720", "Si 2.720 -2.720 -0.009"]}, "lattice_strain": {"method": "r²SCAN in VASP 6.6.1 (our patched build): the doped cell's stress, less the undoped cell's and corrected for the plane waves' cutoff and the forces left on its atoms, over the host's stiffness. This is the strain that would free the cell, to first order, averaged over the dopant's orientations. It includes the free carriers' own effect. The bands below are at the undoped lattice, and the gap's further change is the undoped host's under this strain, in r²SCAN.", "known_error": "Against measured lattices, for 17 dopants in Si, Ge, diamond, GaAs, GaSb and two oxides, the median error in the strain over the dopants' density was 0.25 Å³, or 9%, with every sign right, which passed our check. In those oxides, Nb's in SrTiO₃ was 1% too large, and Sn's in In₂O₃ 37% too small. It has no layered host.", "mean_linear_strain_percent": -0.256, "linear_strain_over_the_dopants'_density_ang3": -6.99, "gap's_further_change_eV": -0.012}, "bands": {"method": "Each method is a self-consistent run in VASP 6.6.1 (our patched build) on the structure above, with a Gaussian smearing of 0.08 eV and no spin–orbit coupling. Our own script unfolds its orbitals by projecting them on the host's Bloch states. A doped cell's band edge is where most of the weight of the host's edge state has gone, so the dopant's own states may lie in the gap beyond it. Where the dopant splits degenerate states, an edge or valley is the mean of those that fold onto one k-point of the cell. Changes are from the same cell with no dopant, and an edge's own shift is against the mean potential at the cores of the host's atoms beyond the dopant's neighbours. A share on an atom is that of the weight within all the atoms' spheres. Carriers count as free where over half of their orbital (or 35%, if that gives a whole number of them) lies on the host's few states nearest the edge, or nearly all on its nearest dozen, and the edge itself holds some. Two filled orbitals that share one such state evenly count as one. The plane waves reach 430 eV, with the PAW files C_GW, Ge_GW and Si_GW. The array folds host states near the conduction edge onto each other, and the dopant's self-consistent potential mixes them. The scattering potential is the root-mean-square matrix element between those that first become nearly level, about 0.04 eV from the edge and 0.57 Å⁻¹ apart, times the cell's volume. Where a second band is nearly level at the same wavevector, the mean includes the element with it too, which may be zero by symmetry. In the Born approximation the rate of scattering between them goes as its square. It isn't a mobility, and says nothing of scattering between other states. It's left out where the dopant mixes them strongly with further levels.", "known_error": "For 11 isovalent dopants in tetrahedral hosts and In₂O₃, HSE06's change of gap, with the lattice free, always had the measured sign, and a median error of 0.02 eV, or 18% (15 to 34% in the meta-GGAs). It missed our check on the differences between one host's dopants. In our tests on F in ZnO and Al in Si, a cutoff of 620 eV with finer grids moved the meta-GGAs' change of gap, Fermi level and mass by at most 1%. For Al in 54 atoms of Si, a finer k-mesh moved HSE06's by 3%, 1% and under 1%. The array's shape matters. For 147 dopants in two shapes of cell, scaled to one concentration, r²SCAN's change of gap differed by a median of 0.012 eV (28% of it), and for one in ten by over 0.04 eV, or more than its own size.", "r²SCAN, a meta-GGA": {"k_mesh": "5×5×5, through Γ", "spin": "It was run without spin.", "outcome": "It gives no free carriers.", "undoped_gap_eV": 0.774, "gap_change_eV": -0.004, "conduction_edge": {"shift_eV": -0.007, "weight_kept_percent": 96, "on_the_dopant_percent": 1.8}, "valence_edge": {"shift_eV": -0.003, "weight_kept_percent": 99, "on_the_dopant_percent": 0.7}, "gap_between_the_cell's_filled_and_empty_bands_at_the_k_points_run_eV": 0.619, "next_valleys": [{"band": "conduction", "at": "L", "from_the_edge_when_undoped_eV": 0.421, "change_eV": -0.077}], "conduction_band_at_the_level_that_one_electron_for_each_dopant_would_reach": {"slope_over_the_undoped_band's": 0.95, "at_each_pair_of_k_points": [0.95, 0.95], "with_only_the_seven_nearest_put_down_to_the_array": 0.88, "with_the_array's_own_slowing": 0.81, "weight_kept_percent": 76, "on_the_dopant_percent": 4.8, "mostly_in_its_shell": "s", "on_the_replaced_atom_when_undoped_percent": 0.7}, "scattering_potential_for_electrons_eV_ang3": 8.0, "notes": ["The cell's own gap is narrower than that between these edges, since other states lie between them."]}, "TASK, a meta-GGA made for band gaps": {"k_mesh": "5×5×5, through Γ", "spin": "It was run without spin.", "outcome": "It gives no free carriers.", "undoped_gap_eV": 1.106, "gap_change_eV": -0.009, "conduction_edge": {"shift_eV": -0.011, "weight_kept_percent": 94, "on_the_dopant_percent": 2.3}, "valence_edge": {"shift_eV": -0.002, "weight_kept_percent": 99, "on_the_dopant_percent": 0.7}, "gap_between_the_cell's_filled_and_empty_bands_at_the_k_points_run_eV": 0.909, "next_valleys": [{"band": "conduction", "at": "L", "from_the_edge_when_undoped_eV": 0.541, "change_eV": 0.053}], "conduction_band_at_the_level_that_one_electron_for_each_dopant_would_reach": {"slope_over_the_undoped_band's": 0.94, "at_each_pair_of_k_points": [0.95, 0.93], "with_only_the_seven_nearest_put_down_to_the_array": 0.81, "with_the_array's_own_slowing": 0.71, "weight_kept_percent": 63, "on_the_dopant_percent": 7.0, "mostly_in_its_shell": "s", "on_the_replaced_atom_when_undoped_percent": 0.7}, "scattering_potential_for_electrons_eV_ang3": 8.0, "notes": ["The cell's own gap is narrower than that between these edges, since other states lie between them."]}, "LAK, a meta-GGA made for gaps and bonding": {"k_mesh": "5×5×5, through Γ", "spin": "It was run without spin.", "outcome": "It gives no free carriers.", "undoped_gap_eV": 1.111, "gap_change_eV": -0.006, "conduction_edge": {"shift_eV": -0.008, "weight_kept_percent": 95, "on_the_dopant_percent": 2.0}, "valence_edge": {"shift_eV": -0.002, "weight_kept_percent": 99, "on_the_dopant_percent": 0.7}, "gap_between_the_cell's_filled_and_empty_bands_at_the_k_points_run_eV": 0.947, "next_valleys": [{"band": "conduction", "at": "L", "from_the_edge_when_undoped_eV": 0.451, "change_eV": -0.01}], "conduction_band_at_the_level_that_one_electron_for_each_dopant_would_reach": {"slope_over_the_undoped_band's": 0.95, "at_each_pair_of_k_points": [0.96, 0.94], "with_only_the_seven_nearest_put_down_to_the_array": 0.84, "with_the_array's_own_slowing": 0.76, "weight_kept_percent": 68, "on_the_dopant_percent": 5.9, "mostly_in_its_shell": "s", "on_the_replaced_atom_when_undoped_percent": 0.7}, "scattering_potential_for_electrons_eV_ang3": 10.0, "notes": ["The cell's own gap is narrower than that between these edges, since other states lie between them."]}, "no_result": {"HSE06": "It wasn't run in this cell."}, "agreement": "The methods agree on the number of free carriers. At the undoped lattice the gap changes by no more than 0.01 eV in r²SCAN, TASK and LAK."}, "run_times": ["PBEsol relaxation of a doped cell in VASP, 6 runs (64 atoms): 257 to 593 s each on 8 vCPUs (AMD EPYC).", "r²SCAN relaxation of a doped cell in VASP (64 atoms): 502 s on 16 vCPUs (AMD EPYC).", "r²SCAN relaxation of a doped cell in VASP, 2 runs (64 to 128 atoms): 965 to 1,998 s each on 32 vCPUs (AMD EPYC).", "r²SCAN stress of the doped cell in VASP (128 atoms): 3,537 s on 32 vCPUs (AMD EPYC).", "r²SCAN stress of the undoped cell in VASP (128 atoms): 2,558 s on 32 vCPUs (AMD EPYC).", "r²SCAN bands of the doped cell in VASP (128 atoms): 2,340 s on 32 vCPUs (AMD EPYC).", "r²SCAN bands of the undoped cell in VASP (128 atoms): 4,025 s on 32 vCPUs (Intel Xeon).", "TASK bands of the doped cell in VASP (128 atoms): 1,489 s on 32 vCPUs (AMD EPYC).", "TASK bands of the undoped cell in VASP (128 atoms): 2,436 s on 32 vCPUs (AMD EPYC).", "LAK bands of the doped cell in VASP (128 atoms): 2,244 s on 32 vCPUs (AMD EPYC).", "LAK bands of the undoped cell in VASP (128 atoms): 1,987 s on 32 vCPUs (AMD EPYC)."]}